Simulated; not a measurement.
{"material": "Hf0.5Zr0.5O2 with Y on 6.25% of the cation sites and compensating vacancies on 1.56% of the O sites, as a (001) film at 0% biaxial strain", "series": ["Hf0.5Zr0.5O2 with 2 X on cation sites and 1 anion vacancy, in a cell of 32 formula units, as a (001) film at 0% strain: the element X changes", "Fluorite oxides with 2 Y on cation sites and 1 anion vacancy, in a cell of 32 formula units, as a (001) film at 0% strain: the host changes", "Hf0.5Zr0.5O2 with 2n Y on cation sites and n anion vacancies, in a cell of 32 formula units, as a (001) film at 0% strain: the number n changes", "Hf0.5Zr0.5O2 with 2 Y on cation sites and 1 anion vacancy, in a cell of 32 formula units, as a (001) film: the strain changes"], "method": "Plane-wave PAW DFT in our DFT code, with static nuclei, in a neutral periodic cell of 32 formula units, Hf15Zr15Y2O63. Structures were searched with the learned potential PET-MAD, which also proposed the steps, and relaxed on r²SCAN+rVV10's forces at the k-point (¼, ¼, ¼). Values in r²SCAN, PBEsol and LDA are each relaxed again in that functional, on its own lattice, and HSE06's are single points on the r²SCAN+rVV10 structures. Energies, gaps and charges are taken on four k-points that include Γ, after a search for lower electronic states, which also tries spin in the main method, and in the others if the gap is narrow. A gap is between the last filled and the first empty level there, a defect's included. The smooth cutoff is centred at 570 eV, or 510 eV in HSE06. The film is a bulk cell with no surfaces, whose plane is held at this strain from the same composition's stress-free polar phase (positive is tensile). It can stretch and shear out of that plane. The polar phase's long axis is a, its polar and spacer layers alternate along b, and its polar axis is c. Space groups are those of the pure oxides. The starting state was tested for a plateau by relaxing its atoms further, towards 0.001 eV/Å, and then its cell if they moved, and any fall of over 0.5 meV per formula unit was kept. The reversed states and any minimum on a route weren't tested so. The cations are in one fixed quasi-random arrangement. Coordinations are Hoppe's effective ones, with their weighted bond lengths. The dopants' and vacancies' sites aren't searched again in the reversed state, so it can differ in energy. Uniform reversal is a climbing elastic band on which the rows of anions along c are held in step, as is the ions' net shift along a and b. The atoms are otherwise free. A barrier is its top over the starting state. That top wasn't tested for a second unstable direction, so a lower way may lie beside it. The polarisation is half the charge that a reversal moves along c, by Berry phases. Those phases, and the images' and the reversed state's energies, are at (¼, ¼, ¼). The steepest slope is the field along c at which the band's own path would run downhill throughout. Nothing is relaxed in a field, so it only estimates the intrinsic coercive field. Real films switch by nuclei and moving walls, at lower fields. The free path holds no atoms, and its barrier depends on the cell's size. It was searched with PET-MAD, on which its way between the saddles rests. The other methods have only the saddle that is highest in the main one.", "known_errors": ["The checks against measurements give mean differences, for r²SCAN+rVV10 unless another method is named. Our marks were set beforehand. A value's is in brackets, and changes between compositions or stresses have to be within 50% of their size, with 80% going the right way.", "The polarisation by the tetragonal route, against spontaneous ones inferred from Y-doped HfO2 films: 12% off on 3 values (mark 20%). This met our marks.", "That polarisation, against √3 times the remanent one of (111) HfO2 films with Ce, Y or Zr: 2.1 times as large on 5 values (mark 20%); the changes are 46% off; 2 of 2 go the right way. This missed our marks. A remanent value counts only the part of a film that is polar and switches.", "The steepest slope of a uniform reversal's energy against its polarisation, on the route where it's least, against the coercive fields along c of (111) HfO2 films with Ce, Y or Zr: 7.7 times as large on 5 values (mark 50%). This missed our marks. Films switch by nuclei and moving walls.", "Barriers have no measured values. Other dopants weren't checked, nor the effects of vacancies or strain.", "VASP's r²SCAN+rVV10 differs by 4% on 22 barriers (of 74 meV per formula unit on average).", "In undoped crystals, on 24 barriers (of 106 meV per formula unit on average), the differences from the RPA are 5% for r²SCAN+rVV10, 7% for r²SCAN, 5% for PBEsol, 9% for LDA and 12% for HSE06.", "The free path is searched twice, the second time harder, and the lower sound one is kept. ", "Our DFT code warns that the Berry phases' mesh is coarse, but 2×2×4 k-points changed 15 polarisations by 0.3% at most.", "Another quasi-random arrangement of the dopants changed 48 uniform barriers by 11% on average, and 37 meV per formula unit at most."], "doubts": ["Some of these results are doubtful; see the notes after them."], "starting_state": {"r²SCAN+rVV10": {"a_b_c_A": [5.262, 5.055, 5.092], "angles_deg": [89.7, 90.0, 90.0], "volume_per_cation_site_A3": 33.86, "by_element": {"Y": {"coordination": 6.4, "bond_A": 2.257, "bader_charge_e": 2.24}, "Hf": {"coordination": 6.7, "bond_A": 2.131, "bader_charge_e": 2.73}, "Zr": {"coordination": 6.6, "bond_A": 2.142, "bader_charge_e": 2.69}, "O": {"coordination": 3.4, "bond_A": 2.14, "bader_charge_e": -1.36}}, "mean_anion_shifts_from_fluorite_A": {"tetragonal_along_a": 0.343, "polar_along_c": 0.271, "antipolar_along_c": 0.268}, "mean_stress_in_the_plane_GPa": 0.0}, "gap_eV": {"r²SCAN+rVV10": 3.79, "HSE06": 4.9}}, "uniform_reversal": {"by the tetragonal structure": {"motion": "The threefold oxygens go back through their fluorite sites, and the same layers end polar.", "barrier_meV_per_formula_unit": {"r²SCAN+rVV10": 47.5, "PBEsol": 45.4, "LDA": 40.6, "HSE06": 45.8}, "polarisation_uC_per_cm2": {"r²SCAN+rVV10": 48.6, "r²SCAN": 46.9, "PBEsol": 49.3, "LDA": 51.1}, "steepest_slope_as_a_field_there_and_back_MV_per_cm": {"r²SCAN+rVV10": [10.7, 8.0], "PBEsol": [10.7, 7.8], "LDA": [9.8, 7.4]}, "reversed_state's_energy_meV_per_formula_unit": {"r²SCAN+rVV10": 16.5, "r²SCAN": 16.2, "PBEsol": 14.9, "LDA": 14.8}, "no_field": "In r²SCAN the band takes another way, or is too irregular for one.", "r²SCAN+rVV10": {"tetragonal_minimum": "yes", "anions'_mean_travel_against_the_cations_A": 0.532, "effective_charge_of_an_anion_over_that_travel_e": -1.96, "images": {"charge_switched_uC_per_cm2": [0.0, 6.2, 12.8, 20.6, 30.8, 38.0, 44.9, 55.9, 68.3, 75.9, 83.3, 90.5, 97.2], "energy_meV_per_formula_unit": [0.0, 6.3, 20.5, 35.4, 41.9, 39.9, 37.4, 42.1, 47.3, 43.9, 34.1, 22.2, 16.5], "largest_force_left_eV_per_A": 0.03}}, "top": {"r²SCAN+rVV10": {"a_b_c_A": [5.262, 5.055, 5.094], "angles_deg": [90.9, 90.3, 90.0], "volume_per_cation_site_A3": 33.87, "by_element": {"Y": {"coordination": 6.8, "bond_A": 2.271, "bader_charge_e": 2.25}, "Hf": {"coordination": 6.3, "bond_A": 2.122, "bader_charge_e": 2.73}, "Zr": {"coordination": 6.4, "bond_A": 2.139, "bader_charge_e": 2.69}, "O": {"coordination": 3.2, "bond_A": 2.137, "bader_charge_e": -1.36}}, "mean_anion_shifts_from_fluorite_A": {"tetragonal_along_a": 0.289, "polar_along_c": -0.097, "antipolar_along_c": -0.085}, "mean_stress_in_the_plane_GPa": 0.0}, "gap_eV": {"r²SCAN+rVV10": 4.23, "HSE06": 5.34}}}, "with the layers changing roles": {"motion": "The spacer layers turn polar as the polar ones turn into spacers. Halfway is the Pbcn structure, or the tetragonal one where the antipolar shift vanishes.", "barrier_meV_per_formula_unit": {"r²SCAN+rVV10": 50.1, "PBEsol": 47.3, "LDA": 45.7, "HSE06": 46.6}, "polarisation_uC_per_cm2": {"r²SCAN+rVV10": 48.5, "r²SCAN": 46.6, "PBEsol": 49.0, "LDA": 51.1}, "steepest_slope_as_a_field_there_and_back_MV_per_cm": {"r²SCAN+rVV10": [10.7, 8.1], "PBEsol": [10.4, 7.4], "LDA": [9.9, 7.4]}, "reversed_state's_energy_meV_per_formula_unit": {"r²SCAN+rVV10": 17.4, "r²SCAN": 16.5, "PBEsol": 17.3, "LDA": 18.7}, "no_field": "In r²SCAN the band takes another way, or is too irregular for one.", "antipolar_shift_near_halfway_A": {"r²SCAN+rVV10": 0.04, "r²SCAN": 0.22, "PBEsol": 0.04, "LDA": 0.03}, "r²SCAN+rVV10": {"anions'_mean_travel_against_the_cations_A": 0.531, "effective_charge_of_an_anion_over_that_travel_e": -1.96, "images": {"charge_switched_uC_per_cm2": [0.0, 8.3, 15.7, 23.5, 33.1, 38.3, 43.8, 51.7, 58.8, 66.1, 78.2, 88.3, 97.1], "energy_meV_per_formula_unit": [0.0, 10.1, 26.6, 39.9, 45.1, 44.3, 42.9, 44.0, 47.8, 50.0, 42.9, 26.8, 17.4], "largest_force_left_eV_per_A": 0.03}}, "top": {"r²SCAN+rVV10": {"a_b_c_A": [5.262, 5.055, 5.098], "angles_deg": [90.1, 91.6, 90.0], "volume_per_cation_site_A3": 33.89, "by_element": {"Y": {"coordination": 6.7, "bond_A": 2.269, "bader_charge_e": 2.24}, "Hf": {"coordination": 6.2, "bond_A": 2.119, "bader_charge_e": 2.73}, "Zr": {"coordination": 6.4, "bond_A": 2.138, "bader_charge_e": 2.69}, "O": {"coordination": 3.2, "bond_A": 2.135, "bader_charge_e": -1.36}}, "mean_anion_shifts_from_fluorite_A": {"tetragonal_along_a": 0.291, "polar_along_c": -0.085, "antipolar_along_c": 0.101}, "mean_stress_in_the_plane_GPa": -0.5}, "gap_eV": {"r²SCAN+rVV10": 4.13, "HSE06": 5.24}}}, "across the cation planes": {"motion": "The threefold oxygens go on through a plane of cations, by the Pbcm structure. That moves charge the opposite way to the other two routes.", "barrier_meV_per_formula_unit": {"r²SCAN+rVV10": 149.7, "r²SCAN": 161.3, "PBEsol": 151.8, "LDA": 149.6, "HSE06": 179.3}, "polarisation_uC_per_cm2": {"r²SCAN+rVV10": 66.7, "r²SCAN": 67.9, "PBEsol": 66.5, "LDA": 66.6}, "steepest_slope_as_a_field_there_and_back_MV_per_cm": {"r²SCAN+rVV10": [17.3, 16.4], "r²SCAN": [17.9, 17.4], "PBEsol": [17.7, 16.9], "LDA": [18.0, 17.3]}, "reversed_state's_energy_meV_per_formula_unit": {"r²SCAN+rVV10": 3.5, "r²SCAN": 3.6, "PBEsol": 3.2, "LDA": 3.0}, "r²SCAN+rVV10": {"anions'_mean_travel_against_the_cations_A": 0.708, "effective_charge_of_an_anion_over_that_travel_e": -2.02, "images": {"charge_switched_uC_per_cm2": [0.0, 7.7, 18.1, 31.4, 48.0, 66.2, 84.6, 101.2, 115.1, 125.6, 133.4], "energy_meV_per_formula_unit": [0.0, 8.8, 43.1, 88.3, 131.2, 149.6, 132.3, 89.4, 41.9, 11.9, 3.5], "largest_force_left_eV_per_A": 0.08}}, "top": {"r²SCAN+rVV10": {"a_b_c_A": [5.262, 5.055, 4.985], "angles_deg": [90.6, 89.9, 90.0], "volume_per_cation_site_A3": 33.15, "by_element": {"Y": {"coordination": 6.1, "bond_A": 2.268, "bader_charge_e": 2.24}, "Hf": {"coordination": 6.2, "bond_A": 2.114, "bader_charge_e": 2.71}, "Zr": {"coordination": 6.1, "bond_A": 2.128, "bader_charge_e": 2.67}, "O": {"coordination": 3.1, "bond_A": 2.115, "bader_charge_e": -1.35}}, "mean_anion_shifts_from_fluorite_A": {"tetragonal_along_a": 0.354, "polar_along_c": 0.611, "antipolar_along_c": 0.611}, "mean_stress_in_the_plane_GPa": 0.4}, "gap_eV": {"r²SCAN+rVV10": 3.87, "HSE06": 4.89}}}}, "easiest_uniform_route": {"r²SCAN+rVV10": "by the tetragonal structure", "PBEsol": "by the tetragonal structure or with the layers changing roles (within 2 meV)", "LDA": "by the tetragonal structure", "HSE06": "by the tetragonal structure or with the layers changing roles (within 2 meV)"}, "lowest_free_path_found": {"search": "PET-MAD relaxed 14 paths, towards 3 reversed states. The one that was kept, by its r²SCAN+rVV10 top, began as the route across the cation planes, taken by single rows of oxygen. It has 10 high summits in PET-MAD, of which r²SCAN+rVV10 refined 1.", "barrier_meV_per_formula_unit": {"r²SCAN+rVV10": 34.1, "r²SCAN": 33.5, "PBEsol": 31.1, "LDA": 34.0, "HSE06": 35.2}, "PET-MAD": {"deepest_well_on_the_way_under_both_polar_states_meV_per_formula_unit": 35}, "r²SCAN+rVV10": {"barrier_eV_per_cell": 1.09, "barrier_over_the_lowest_uniform_one": 0.72, "rows_of_oxygen_at_the_top": {"under a fifth of the way": 0, "on their way": 3, "over four fifths of the way": 5}}, "top": {"r²SCAN+rVV10": {"a_b_c_A": [5.262, 5.055, 5.112], "angles_deg": [92.8, 90.3, 90.0], "volume_per_cation_site_A3": 33.96, "by_element": {"Y": {"coordination": 6.4, "bond_A": 2.256, "bader_charge_e": 2.24}, "Hf": {"coordination": 6.6, "bond_A": 2.126, "bader_charge_e": 2.72}, "Zr": {"coordination": 6.6, "bond_A": 2.142, "bader_charge_e": 2.68}, "O": {"coordination": 3.4, "bond_A": 2.137, "bader_charge_e": -1.36}}, "mean_anion_shifts_from_fluorite_A": {"tetragonal_along_a": 0.279, "polar_along_c": 0.863, "antipolar_along_c": 0.861}, "mean_stress_in_the_plane_GPa": 0.4}, "gap_eV": {"r²SCAN+rVV10": 4.13, "HSE06": 5.23}}}, "changes": {"from": "Hf0.5Zr0.5O2 with Y on 6.25% of the cation sites and compensating vacancies on 1.56% of the O sites, stress-free", "the barrier to uniform reversal by the tetragonal structure, in meV per formula unit": {"r²SCAN+rVV10": 1.0, "PBEsol": 1.5, "LDA": 1.2, "HSE06": 1.1, "methods_agree_on_the_sign": "too close to tell among these, but there is no value in r²SCAN"}, "the barrier to uniform reversal with the layers changing roles, in meV per formula unit": {"r²SCAN+rVV10": 1.6, "PBEsol": 1.2, "LDA": 3.1, "HSE06": 0.6, "methods_agree_on_the_sign": "too close to tell among these, but there is no value in r²SCAN"}, "the barrier to uniform reversal across the cation planes, in meV per formula unit": {"r²SCAN+rVV10": 3.0, "r²SCAN": 3.1, "PBEsol": 3.0, "LDA": 3.3, "HSE06": 2.5, "methods_agree_on_the_sign": "yes"}, "the barrier on the lowest free path found, in meV per formula unit": {"r²SCAN+rVV10": -6.8, "r²SCAN": -7.7, "PBEsol": -7.2, "LDA": 0.1, "HSE06": -3.8, "methods_agree_on_the_sign": "too close to tell", "note": "The two paths lead to different reversed states, by different routes, which the methods can rank differently."}, "the polarisation that reverses by the tetragonal structure, in μC/cm²": {"r²SCAN+rVV10": -0.2, "r²SCAN": -0.2, "PBEsol": -0.1, "LDA": -0.1, "methods_agree_on_the_sign": "too close to tell"}, "the polarisation that reverses across the cation planes, in μC/cm²": {"r²SCAN+rVV10": 0.3, "r²SCAN": 0.2, "PBEsol": 0.1, "LDA": 0.2, "methods_agree_on_the_sign": "too close to tell"}}, "r²SCAN+rVV10_structure_at_the_top_by_the_tetragonal_structure": {"cell_A": [[10.525, 0.0, 0.0], [0.0, 10.11, 0.0], [-0.046, -0.167, 10.187]], "fractional_positions": {"Y": "0.9915 0.0054 0.0230; 0.2521 0.5071 0.2782", "Hf": "0.9924 0.0060 0.5263; 0.0013 0.2569 0.7740; 0.9934 0.5023 0.5244; 0.0138 0.7504 0.2736; 0.2409 0.2454 0.5271; 0.2399 0.7406 0.5262; 0.5134 0.2420 0.2828; 0.4997 0.2518 0.7764; 0.5138 0.5109 0.0141; 0.4977 0.5035 0.5222; 0.5103 0.7416 0.2742; 0.7561 0.0074 0.7738; 0.7368 0.2464 0.0319; 0.7428 0.2448 0.5319; 0.7389 0.7588 0.0202", "Zr": "0.0127 0.2485 0.2744; 0.9951 0.5095 0.0286; 0.0032 0.7489 0.7756; 0.2523 0.0015 0.2730; 0.2519 0.9984 0.7673; 0.2358 0.2375 0.0086; 0.2545 0.5047 0.7760; 0.2419 0.7528 0.0209; 0.4920 0.0050 0.0216; 0.4906 0.0031 0.5221; 0.5022 0.7536 0.7666; 0.7619 0.0056 0.2791; 0.7591 0.5031 0.2757; 0.7571 0.5066 0.7761; 0.7450 0.7471 0.5221", "O": "0.1459 0.1255 0.1471; 0.1026 0.1108 0.3930; 0.1446 0.1134 0.6400; 0.1069 0.1293 0.8889; 0.1099 0.3722 0.1330; 0.1570 0.3560 0.3905; 0.0882 0.3616 0.6307; 0.1556 0.3686 0.8785; 0.1447 0.6281 0.1401; 0.1034 0.6196 0.4010; 0.1460 0.6130 0.6468; 0.1030 0.6215 0.8946; 0.0990 0.8685 0.1429; 0.1709 0.8586 0.3826; 0.0879 0.8615 0.6296; 0.1528 0.8677 0.8815; 0.3921 0.1612 0.1423; 0.3551 0.1348 0.4005; 0.3953 0.1281 0.6521; 0.3508 0.1221 0.8942; 0.4150 0.3884 0.3741; 0.3436 0.3784 0.6396; 0.4002 0.3742 0.9122; 0.4030 0.6137 0.1473; 0.3654 0.6458 0.4051; 0.3959 0.6245 0.6502; 0.3567 0.6280 0.8992; 0.3374 0.9006 0.1181; 0.4208 0.8990 0.3617; 0.3415 0.8814 0.6244; 0.4030 0.8838 0.8754; 0.6404 0.1145 0.1520; 0.6097 0.1139 0.4040; 0.6425 0.1230 0.6544; 0.5967 0.1352 0.9042; 0.5807 0.3666 0.1396; 0.6654 0.3589 0.3869; 0.5893 0.3669 0.6394; 0.6544 0.3816 0.8953; 0.6542 0.6188 0.1401; 0.6066 0.6103 0.3919; 0.6469 0.6176 0.6413; 0.6060 0.6320 0.8898; 0.5786 0.8546 0.1219; 0.6657 0.8539 0.3714; 0.5891 0.8642 0.6264; 0.6499 0.8824 0.8850; 0.8844 0.1445 0.1536; 0.8567 0.1341 0.4051; 0.8956 0.1345 0.6494; 0.8450 0.1438 0.8940; 0.8408 0.3920 0.1263; 0.9133 0.3901 0.3777; 0.8415 0.3865 0.6332; 0.9105 0.3957 0.8792; 0.9003 0.6346 0.1544; 0.8561 0.6307 0.4019; 0.8959 0.6324 0.6492; 0.8523 0.6356 0.9029; 0.8344 0.8884 0.1310; 0.9170 0.8904 0.3764; 0.8350 0.8963 0.6206; 0.8954 0.8849 0.8686"}}, "notes_on_the_results": {"doubts": ["In r²SCAN the band by the tetragonal structure settled on another way than in r²SCAN+rVV10, so its top (61.1 meV per formula unit) isn't counted as this route's barrier.", "In r²SCAN the band with the layers changing roles settled on another way than in r²SCAN+rVV10, so its top (45.6 meV per formula unit) isn't counted as this route's barrier.", "In PET-MAD the free path passes through a structure 35 meV per formula unit below both polar states. The barrier that is given counts from the start, and the climb out of that structure is larger."]}, "run_times": ["tighter r²SCAN+rVV10 relaxations of the phases in our DFT code, 6 runs (95 atoms): 59 to 121 s each on 8 vCPUs (AMD EPYC, Intel Xeon).", "one route's r²SCAN+rVV10 relaxations and elastic bands in our DFT code, with starts and steps from PET-MAD, 3 runs (95 atoms): 624 to 2,630 s each on 8 vCPUs (AMD EPYC, Intel Xeon).", "a search for paths with PET-MAD, and its r²SCAN+rVV10 saddles in our DFT code, 2 runs (95 atoms): 978 to 1,498 s each on 16 vCPUs (Intel Xeon).", "r²SCAN+rVV10 single points in our DFT code, with a search for lower electronic states and Bader charges (95 atoms): 4,176 s on 8 vCPUs (Intel Xeon).", "the phases, bands and saddle relaxed again in r²SCAN, in our DFT code, with steps from PET-MAD (95 atoms): 3,076 s on 8 vCPUs (AMD EPYC).", "tighter r²SCAN relaxations of the phases in our DFT code (95 atoms): 293 s on 8 vCPUs (AMD EPYC).", "r²SCAN single points in our DFT code, with a search for lower electronic states (95 atoms): 676 s on 8 vCPUs (AMD EPYC).", "the phases, bands and saddle relaxed again in PBEsol, in our DFT code, with steps from PET-MAD (95 atoms): 1,533 s on 8 vCPUs (Intel Xeon).", "tighter PBEsol relaxations of the phases in our DFT code (95 atoms): 676 s on 8 vCPUs (Intel Xeon).", "PBEsol single points in our DFT code, with a search for lower electronic states (95 atoms): 149 s on 8 vCPUs (AMD EPYC).", "the phases, bands and saddle relaxed again in LDA, in our DFT code, with steps from PET-MAD (95 atoms): 1,255 s on 8 vCPUs (AMD EPYC).", "tighter LDA relaxations of the phases in our DFT code (95 atoms): 196 s on 8 vCPUs (Intel Xeon).", "LDA single points in our DFT code, with a search for lower electronic states (95 atoms): 258 s on 8 vCPUs (Intel Xeon).", "HSE06 single points in our DFT code, with a search for lower electronic states (95 atoms): 3,279 s on 16 vCPUs (Intel Xeon).", "r²SCAN+rVV10 single points in our DFT code, with a search for lower electronic states and Berry phases (95 atoms): 1,841 s on 8 vCPUs (AMD EPYC).", "r²SCAN single points in our DFT code, with a search for lower electronic states and Berry phases (95 atoms): 2,277 s on 8 vCPUs (AMD EPYC).", "PBEsol single points in our DFT code, with a search for lower electronic states and Berry phases (95 atoms): 397 s on 8 vCPUs (AMD EPYC).", "LDA single points in our DFT code, with a search for lower electronic states and Berry phases (95 atoms): 658 s on 8 vCPUs (Intel Xeon)."]}